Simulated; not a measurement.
{"formula": "Mg2AgZn16", "space_group": "R3m", "property": "optical response and colour of a metal", "method": {"name": "r²SCAN", "program": "dft", "known_error": "In our tests on 21 metals, its reflectance near 633 nm missed the measured one by 4 percentage points in the median, but by 19 to 28 in copper, TiN and AuAl₂, and in an earlier test by 38 in VN."}, "notes": ["The spectrum is that of independent particles, without local fields or spin–orbit coupling. The free electrons' damping isn't calculated, but taken as 0.1 eV. The transitions between bands are smeared by 0.1 eV, and their lifetimes, which would smooth peaks and dips, are left out.", "A reflectance is a flat surface's at normal incidence, and the colour is that of its mirror reflection in daylight. They and ε are means over polarisations. The film is free-standing and has that mean ε, and the sunlight is AM1.5G. The sphere is far smaller than the wavelength, and a value for a range is a mean over photon energy.", "The lowest plasmon is taken as the first energy at which ε₁ rises through zero with an ε₂ under 2, or under 5 if that zero is sharp. The strongest peak of energy loss can lie far higher. Over 8 eV ε₁ often grazes zero, so the plasmon can be many eV wide, and another zero could have counted. Its energy hasn't been tested against measurement."], "values": {"unscreened_plasma_energy_of_free_electrons_eV": 5.67, "least_unscreened_plasma_energy_over_polarisations_eV": 5.47, "polarisation_of_plasmon_and_onset": "none, as they are those of the mean ε", "lowest_plasmon_eV": 11.72, "interband_onset_eV": null, "reflectance_percent": {"450 nm": 79, "550 nm": 78, "633 nm": 76, "650 nm": 76}, "permittivity_at_633_nm": {"ε1": -24, "ε2": 34}, "interband_ε2": {"0.5 eV": 186, "0.75 eV": 86, "1 eV": 56, "1.25 eV": 43, "1.5 eV": 39, "2 eV": 33, "3 eV": 11, "5 eV": 2.2}, "plasmonic_quality_−ε1/ε2_at_633_nm": 0.69, "colour_CIELAB": {"L*": 91, "a*": -1, "b*": -1, "C*": 1}, "sunlight_absorbed_by_an_opaque_piece_percent": 21, "daylight_through_a_10_nm_film_percent": 11, "width_of_hyperbolic_range_eV": 0.0, "absorption_of_a_small_sphere_in_water_um2_per_um3": {"400 to 700 nm": 6.8, "700 to 1350 nm": 2.4}, "mean_interband_ε2_from_800_to_2500_nm": 70}, "structure": {"cell": {"a": 8.891, "c": 12.784}, "sites": [["Mg", "3a", 0, 0, 0], ["Mg", "3a", 0, 0, 0.3031], ["Ag", "3a", 0, 0, 0.5458], ["Zn", "3a", 0, 0, 0.7631], ["Zn", "9b", 0.1619, 0.8381, 0.1355], ["Zn", "9b", 0.1688, 0.8312, 0.4826], ["Zn", "9b", 0.1713, 0.8287, 0.8285], ["Zn", "18c", 0.0294, 0.362, 0.3154]], "relaxed_in": "r²SCAN", "starting_structure": "a calculated one from the Alexandria database"}, "ground_state": {"method": "r²SCAN", "program": "dft", "energy_above_hull_meV_per_atom": 40, "magnetic_order": "none"}, "notes_on_the_results": {"notes": ["The free electrons' plasma energy is 5.67 eV (5.8 across c and 5.5 along c). With the transitions between bands, the lowest plasmon lies at 11.72 eV, where the mean ε₁ rises through zero and ε₂, with the free electrons' part, is 0.81.", "The mean ε₂ of the transitions between bands is already over 1 at 0.3 eV, the lowest energy that is looked at, so no onset is given. A clear window, in which it stays under 1 just above the plasmon, is looked for only where the plasmon lies under 5 eV.", "At 633 nm, depending on the polarisation, it reflects 79% across c and 70% along c, a contrast of 8 points by the unrounded values.", "The absorption of a small sphere of it in water has no strong, clear peak between 0.5 and 5 eV, but rises to 98 μm² per μm³ by 5 eV. The sphere's plasmon needs ε₁ near −3.5 and a small ε₂."]}, "run_times": {"this_property": ["r²SCAN single point with independent-particle optics (19 atoms, 200 k-points, 206 bands, k·p interpolation between the k-points): 2.6 min on 4 vCPUs (AMD EPYC)."]}}